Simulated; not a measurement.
{"formula": "La3Au3Bi4", "space_group": "I-43d", "property": "point defect", "of": {"defect": "La vacancy"}, "method": {"name": "HSE06 supercell at one k-point, with the atoms held where r²SCAN+rVV10 left them after a search in PBEsol, and corrected for its size", "program": "VASP 6.6.1, with our DFT code for the band gap and the permittivities, our DFT code for the step to the valence-band top, and pydefect 0.10.1 for the correction", "known_error": "This sort of defect wasn't checked systematically, but donors' levels deeper than 0.1 eV were 0.3 eV from measured ones on average, and anion vacancies' 0.5 eV. Any check of this hybrid's levels against measurement, here or in the notes, used r²SCAN's step from the supercell's highest filled level to the valence-band top. None was repeated with the hybrid's own step, which is used here. That step is calculated in our DFT code, and is taken to be the same in VASP."}, "notes": ["Charges from +3 to −3 were calculated, in a supercell of 60 atoms whose images lie 10.3 Å apart. There, at one mean-value k-point, away from Γ, VASP relaxed 42 defect structures with PBEsol, and then, with r²SCAN+rVV10, the best at each charge that the defect held. A relaxation stops, often at its first step in the second functional, once it is predicted to gain under 4 meV more in the first or 8 meV in the second, and that gain is counted. One that runs out of steps may have up to 50 meV left. The size correction (after Kumagai and Oba) uses a static permittivity of 34.", "Only the nearest neighbours are listed, so longer bonds may be left out.", "The remaining notes are on the crystal's structure and ground state.", "The ground state's band edges weren't searched for again with spin–orbit coupling, so its gap with that may be too wide. The ground state's two gaps alone don't show whether spin–orbit coupling has inverted the bands.", "Without spin–orbit coupling, the gap in r²SCAN+rVV10 of a compound of Pb, Bi or Po can be far wider than the real one, as it is in PbTe and Bi₂Te₃.", "With spin–orbit coupling a gap in r²SCAN+rVV10 is usually too narrow, unless the bands are inverted, so it needn't be nearer the real one than the gap without."], "caution": "Some of these results are doubtful; see the notes after them.", "structure": {"cell": {"a": 10.334}, "sites": [["La", "12a", 0.375, 0, 0.25], ["Au", "12b", 0.875, 0, 0.25], ["Bi", "16c", 0.0874, 0.0874, 0.0874]], "relaxed_in": "r²SCAN+rVV10", "starting_structure": "a calculated one from the Materials Project"}, "values": {"host_band_gap_eV": 0.77, "stable_charges": [0, -1, -2, -3], "transition_levels": [{"charges": "0/-1", "above_valence_band_eV": null, "below_conduction_band_eV": null}, {"charges": "-1/-2", "above_valence_band_eV": null, "below_conduction_band_eV": null}, {"charges": "-2/-3", "above_valence_band_eV": null, "below_conduction_band_eV": null}]}, "ground_state": {"method": "r²SCAN+rVV10", "program": "our DFT code", "energy_above_hull_meV_per_atom": 0, "magnetic_order": "none"}, "notes_on_the_results": {"notes": ["VASP then ran HSE06 on four of the defect's structures and on the perfect cell, with the atoms held. Those are the states that were stable in r²SCAN or might become so, and the hybrid hasn't tested any other charge. The valence-band top is the perfect cell's highest level, moved by HSE06's own step from its k-point to the true top, and the gap of 0.8 eV is HSE06's by our DFT code. These values leave out spin–orbit coupling, which narrows the ground state's gap by 0.20 eV. The step from the perfect cell's highest filled level to the valence-band top is 0.16 eV, by two HSE06 runs in our DFT code on r²SCAN+rVV10's structures: the perfect supercell at its one k-point, and the crystal's own cell on a k-mesh. Having only one k-point shifts that level, usually downwards through the exact exchange, and counting the step from it cancels that error.", "A carrier is widely spread in the hybrid. In so small a cell its exchange with itself and the size correction then make its level too deep, so that isn't settled. In our tests such acceptors came out 0.15 to 0.35 eV deeper than measured.", "As the Fermi level rises through the gap, the defect's charge goes from 0 to −1, then −2, then −3. (0/−1) isn't settled, and came out 0.19 eV above the valence-band top and 0.59 eV below the conduction-band bottom. (−1/−2) isn't settled, and came out 0.21 eV above the valence-band top and 0.56 eV below the conduction-band bottom. (−2/−3) isn't settled, and came out 0.35 eV above the valence-band top and 0.42 eV below the conduction-band bottom. No positive state was found to be stable in the gap.", "Counting from the valence-band top, the study from r²SCAN+rVV10's energies, in the same gap, has (0/−1) at 0.15 eV; (−1/−2) at 0.31 eV; (−2/−3) at 0.31 eV.", "At a charge of −3, its 4 nearest Au (at first 3.16 Å away) move by under 0.05 Å on average, and its 8 nearest Bi (at first 3.53 to 3.62 Å away) move about 0.05 Å inwards. At a charge of −2, with one unpaired electron and 38% of the atoms' spin on seven Bi, its 4 nearest Au (at first 3.16 Å away) move by under 0.05 Å on average, and its 8 nearest Bi (at first 3.53 to 3.62 Å away) move about 0.05 Å inwards. At a charge of −1, one Bi atom nearby moves 1.0 Å towards the site, and then has 3 Au at 2.78 to 2.89 Å and 2 La at 3.32 to 3.37 Å. At a charge of 0, with one unpaired electron and 35% of the atoms' spin on four Bi, one Bi atom nearby moves 1.0 Å towards the site, and then has 3 Au at 2.79 to 2.90 Å and 2 La at 3.33 to 3.38 Å.", "At a charge of 0 and −2 a carrier has a wide orbital, which in so small a cell gains up to 0.08 eV too much by exchange with itself, so it may be bound that much less.", "At a charge of −1 or above, the vacancy's holes can bond the anions around it in many ways. So further starting structures brought those anions together, or moved one towards the empty site. The most promising new structures, if any, were also relaxed in r²SCAN+rVV10, and count where it finds them clearly lower. A still lower one isn't ruled out. Much of the conduction-band bottom lies on La, whose 4f levels r²SCAN+rVV10 misplaces, so the defect's levels are less sure than usual."]}, "run_times": {"this_property": ["Our DFT code, r²SCAN single point, 2 runs (20 atoms): 20 s (3×3×3 k-mesh) and 44 s (5×5×5 k-mesh) on 4 vCPUs (AMD EPYC).", "Our DFT code, r²SCAN single point with band energies, 2 runs (20 atoms, 4×4×4 k-mesh): 18 s (bands at 20 k-points) and 32 s (bands at 28 k-points) on 16 vCPUs (AMD EPYC).", "Our DFT code, r²SCAN single point with band energies (20 atoms, 4×4×4 k-mesh, bands at 12 k-points): 56 s on 4 vCPUs (AMD EPYC).", "Our DFT code, HSE06 single point with band energies (20 atoms, 3×3×3 k-mesh, bands at 3 k-points): 4.8 min on 16 vCPUs (AMD EPYC).", "Our DFT code, r²SCAN single point with band energies (20 atoms, 32 k-points, bands at 4 k-points): 32 s on 4 vCPUs (AMD EPYC).", "Our DFT code, r²SCAN DFPT Γ-point phonons, permittivity and Born charges with their ground state (20 atoms, 5×5×5 k-mesh, further k-points of its own for the field's response): 5.3 min on 16 vCPUs (AMD EPYC).", "pydefect, finite-size charge corrections, 52 runs: 2 to 3 s each on 4 vCPUs (AMD EPYC), summing to 2.3 min.", "Our DFT code, HSE06 single point of the perfect supercell for the step to the valence-band top (60 atoms, 1 k-point): 55 s on 16 vCPUs (Intel Xeon).", "Our DFT code, HSE06 single point with band edges for the step to the valence-band top (20 atoms, 64 k-points): 4.0 min on 16 vCPUs (Intel Xeon).", "Its runs, timed or not, include those on the perfect crystal, and the semilocal search for the defect's structures."]}}